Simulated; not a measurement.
{"subject": "Diffusion of one W adatom at a B step (with a triangular microfacet) of Mg(0001)", "series": ["Adatoms at a B step (with a triangular microfacet) of Mg(0001), in which the adatom changes", "W adatoms at a B step (with a triangular microfacet) of metals' close-packed faces, in which the substrate's metal changes"], "substrate": "The cell has Mg₁₀₈ and one adatom, in 9.53 × 22.60 Å at 90°, and is 26.6 Å high. It was cut from the hcp crystal (a = 3.177 Å in r²SCAN+rVV10, and r²SCAN+rVV10's c/a of 1.618), with close-packed rows along x, and its lowest 54 atoms are held. The slab is the vicinal (1 0 -1 8) face, whose straight steps have no kinks and lie only four or five rows apart. The clean slab was relaxed in each semilocal method, also from one random shake, which found nothing lower by over 0.02 eV. No other reconstruction was tried, whatever the real face does.", "method": {"r²SCAN+rVV10": "Plane-wave PAW in the DFT code, with a cutoff of 450 eV (the middle of a smooth one), 4 × 2 k-points shifted off Γ, Gaussian smearing of 0.15 eV extrapolated to zero, and a dipole correction. Spin is collinear, with a free moment. Each site and saddle is converged to 0.03 eV/Å on DFT's own forces, and each saddle's DFT curvature along its path is negative or nearly zero, unless a doubt says otherwise. Forces had an SCF tolerance of 1e-6 eV an atom, which is looser than the default. Each energy had the default, and the program's search for lower electronic states.", "PBEsol": "Converged in the same way at its own lattice constant (-0.0%), with a cutoff of 420 eV. Its points began at r²SCAN+rVV10's, and it had no search of its own for other sites or paths.", "RPBE": "Converged in the same way at its own lattice constant (+1.7%), with a cutoff of 420 eV. r²SCAN+rVV10's points didn't give its barriers, so it had a search of its own, from those paths.", "search": "The learned potential PET-MAD-S v1.6.0 and then PET-OMat-S v1.0.0, corrected to this case's 59 r²SCAN+rVV10 points, proposed the structures. From 23 unlike places it found 4 sites and traced 5 paths between sites, and 1 exchange with one surface atom, of which DFT followed the lowest if it came within about 0.6 eV of the hops. Every energy here is DFT's, but which sites a saddle joins, and the stability of each point in other directions, rest on that corrected potential.", "left_out": "The energies have no zero-point or thermal part, and no spin–orbit coupling. The cell is neutral, and the surface has no defects but those named."}, "known_errors": ["Against 5 measured barriers along steps, r²SCAN+rVV10's median error is 35% (0.27 eV), and against 10 measured Ehrlich–Schwoebel barriers it is 0.15 eV (120% of their mean size), with 0.68 eV the worst. PBEsol's are 39% and 136%, and RPBE's 30% and 98%. Always guessing the median measured value would err by 18% and 0.05 eV (44%), so both miss our marks. It was noticed afterwards that one measured descent probably counts from a trap at the step's brink. Counted so, r²SCAN+rVV10's median error falls to 0.10 eV (85%), which still misses. Real steps have kinks, at which descent can be easier. On flat faces, mostly of metals, r²SCAN+rVV10's barriers have a median error of 26% against 87 measurements, which misses our mark of 20%.", "Against 26 measured adsorption energies of metal atoms, nearly all on metals, r²SCAN+rVV10's median error is 26% (0.53 eV; always guessing the measured median gives 15%), and it binds too strongly in 21. That misses our mark of 10%.", "A harder search from other starts, begun on another potential, was made for 7 random cases of this sort (1 slower one had not ended, and may do worse). It changed none of 27 barriers by over 0.03 eV, and 1 more had a value in only one of the searches. Rearranged structures are only met by chance, and it met one over 0.1 eV below the usual search's lowest in none of those cases.", "In 4 random cases at steps, one more layer with a finer k-mesh and more vacuum changed barriers by a mean of 0.02 eV (4% of their mean size) and at most 0.05 eV, and adsorption energies by a mean of 0.01 eV (1% or less of their mean size) and at most 0.01 eV. It changed one case's Ehrlich–Schwoebel barriers by more, from +0.09 to -0.06 eV by a hop, and from -0.07 to -0.16 by exchange. Wider terraces weren't tried. "], "meanings": "An adsorption energy is from the clean slab and the free atom, and is negative where the atom binds. The terrace's hop runs along the step, between the first and second rows behind the edge's own. A barrier for descending counts from the lowest site at the brink, or from the terrace's if the brink has none. An Ehrlich–Schwoebel barrier is the descent's saddle less that of the terrace's hop. In an exchange the adatom takes the place of an atom of the edge, and pushes it out to the step's foot. Exchange on the terrace and along the foot isn't covered, though on some (100) faces it is the terrace's easier move.", "doubts": ["Some of these results are doubtful; see the notes after them."], "energies_eV": {"barrier for hopping on the terrace": {"r²SCAN+rVV10": 0.072, "PBEsol": 0.057, "RPBE": 0.077}, "barrier for hopping along the step's foot": {"r²SCAN+rVV10": 0.153, "PBEsol": 0.1, "RPBE": 0.153}, "barrier for descending by a hop": {"r²SCAN+rVV10": 0.544, "PBEsol": 0.656}, "Ehrlich–Schwoebel barrier, by a hop": {"r²SCAN+rVV10": 0.472, "PBEsol": 0.599}, "barrier for descending by exchange": {"r²SCAN+rVV10": 0.007, "PBEsol": 0.02, "RPBE": 0.019}, "Ehrlich–Schwoebel barrier, by exchange": {"r²SCAN+rVV10": -0.065, "PBEsol": -0.037, "RPBE": -0.059}, "energy at the step's foot, from the terrace": {"r²SCAN+rVV10": -1.115, "PBEsol": -1.278, "RPBE": -1.014}, "adsorption energy at the step's foot": {"r²SCAN+rVV10": -3.44, "PBEsol": -3.97, "RPBE": -3.101}, "adsorption energy in the rearranged structure": {"r²SCAN+rVV10": -4.998}}, "not_found": ["RPBE has no barrier for descending by a hop, as it didn't converge on a saddle at the top of the path."], "agreement_between_methods": ["The barrier for hopping along the step's foot spans 0.053 eV among these 3 methods, or 39% of their mean size.", "The adsorption energy at the step's foot spans 0.869 eV among these 3 methods, or 25% of their mean size.", "Of descent by a hop and descent by exchange, descent by exchange is lower in r²SCAN+rVV10 and PBEsol.", "They agree on the sign of each energy that more than one of them gives."], "rates_per_second": {"about": "At 25, 100, 250 and 400 °C, for crossing one copy of that saddle from the site that its barrier counts from, by transition-state theory with no tunnelling or recrossing. Every method takes r²SCAN+rVV10's prefactors, which treat the adatom alone, on a held slab, as a quantum harmonic oscillator. The prefactors haven't been checked against measurements, and an error of 0.1 eV in a barrier changes a rate 49-fold at 25 °C and 5.6-fold at 400 °C.", "hopping on the terrace": {"prefactor": "1.2e12, 1.2e12, 1.2e12, 1.2e12 (from vibrations of 1.0, 1.8 and 2.6 THz at the site, and 1.6 and 2.5 THz across the saddle)", "note": "The barrier is under 3 kT from 25 °C in r²SCAN+rVV10, PBEsol and RPBE. The motion is then no longer by separate hops, and the rate is only a scale.", "r²SCAN+rVV10": "7.1e10, 1.2e11, 2.4e11, 3.4e11", "PBEsol": "1.3e11, 2.0e11, 3.3e11, 4.4e11", "RPBE": "5.8e10, 1.1e11, 2.1e11, 3.1e11", "fastest_over_slowest": "2.2, 1.9, 1.6, 1.4"}, "hopping along the step's foot": {"prefactor": "1.2e12, 1.2e12, 1.2e12, 1.2e12 (assumed to be that for hopping on the terrace, so these rates may be tenfold off or more)", "note": "The barrier is under 3 kT from 250 °C in PBEsol, and from 400 °C in r²SCAN+rVV10 and RPBE. The motion is then no longer by separate hops, and the rate is only a scale.", "r²SCAN+rVV10": "3.0e9, 1.0e10, 3.9e10, 8.4e10", "PBEsol": "2.4e10, 5.2e10, 1.3e11, 2.1e11", "RPBE": "3.0e9, 1.0e10, 3.9e10, 8.4e10", "fastest_over_slowest": "7.9, 5.2, 3.2, 2.5"}, "descending by a hop": {"prefactor": "1.3e12, 1.3e12, 1.3e12, 1.3e12 (from vibrations of 1.0, 1.8 and 2.6 THz at the site, and 1.6 and 2.3 THz across the saddle)", "r²SCAN+rVV10": "8.2e2, 5.8e4, 7.4e6, 1.1e8", "PBEsol": "1.0e1, 1.8e3, 6.2e5, 1.6e7", "fastest_over_slowest": "78, 33, 12, 6.9"}, "descending by exchange": {"prefactor": "1.2e12, 1.2e12, 1.2e12, 1.2e12 (assumed to be that for hopping on the terrace, so these rates may be tenfold off or more)", "note": "The barrier is under 3 kT from 25 °C in r²SCAN+rVV10, PBEsol and RPBE. The motion is then no longer by separate hops, and the rate is only a scale.", "r²SCAN+rVV10": "8.9e11, 9.4e11, 1.0e12, 1.0e12", "PBEsol": "5.4e11, 6.3e11, 7.5e11, 8.3e11", "RPBE": "5.6e11, 6.5e11, 7.7e11, 8.4e11", "fastest_over_slowest": "1.7, 1.5, 1.3, 1.3"}}, "sites_and_saddles_in_r²SCAN+rVV10": {"terrace site": {"nearest_neighbours_A": "1 Mg at 2.74, 1 Mg at 2.75, 1 Mg at 3.00, 1 Mg at 3.16", "distance_beyond_the_edge's_row_A": -2.62, "height_over_the_edge's_row_A": 1.94, "most_displaced_atom_of_the_slab": "Mg, by 0.29 Å", "adatom's_Hirshfeld_moment_muB": 4.25, "cell's_moment_muB": 4.51, "change_in_the_work_function_eV": -0.06, "atoms_around_the_adatom_A": "W 0.00 0.00 0.00; Mg -1.73 0.37 -2.10; Mg 1.74 0.37 -2.09; Mg 0.00 2.77 -1.18; Mg 0.00 -2.21 -2.26; Mg -3.19 2.96 -1.25; Mg 3.21 2.96 -1.25"}, "saddle on the terrace": {"energy_over_the_terrace_site_eV": 0.072, "nearest_neighbours_A": "1 Mg at 2.73, 1 Mg at 2.84, 1 Mg at 2.87", "distance_beyond_the_edge's_row_A": -3.47, "height_over_the_edge's_row_A": 1.98, "most_displaced_atom_of_the_slab": "Mg, by 0.33 Å", "adatom's_Hirshfeld_moment_muB": 4.35, "cell's_moment_muB": 4.64, "change_in_the_work_function_eV": -0.07, "adatom's_rough_share_of_the_motion_along_the_path": 0.63, "atoms_around_the_adatom_A": "W 0.00 0.00 0.00; Mg -1.37 1.32 -1.96; Mg 0.40 -1.50 -2.38; Mg 1.96 1.17 -1.73; Mg -2.73 -1.46 -2.18; Mg 0.33 3.68 -1.04"}, "saddle of the descent by a hop": {"energy_over_the_terrace_site_eV": 0.544, "nearest_neighbours_A": "2 Mg at 2.80", "distance_beyond_the_edge's_row_A": 1.14, "height_over_the_edge's_row_A": 1.91, "most_displaced_atom_of_the_slab": "Mg, by 0.08 Å", "adatom's_Hirshfeld_moment_muB": 4.71, "cell's_moment_muB": 4.74, "change_in_the_work_function_eV": -0.08, "adatom's_rough_share_of_the_motion_along_the_path": 0.93, "atoms_around_the_adatom_A": "W 0.00 0.00 0.00; Mg 1.66 -0.68 -2.16; Mg -1.66 -0.68 -2.16; Mg 0.00 -3.32 -2.65; Mg 0.00 0.87 -4.34; Mg 4.76 -0.68 -2.13; Mg 1.59 3.50 -3.66; Mg -1.59 3.50 -3.66"}, "saddle of the descent by exchange": {"energy_over_the_terrace_site_eV": 0.007, "nearest_neighbours_A": "1 Mg at 2.76, 1 Mg at 2.77, 1 Mg at 2.87", "distance_beyond_the_edge's_row_A": -2.17, "height_over_the_edge's_row_A": 1.98, "most_displaced_atom_of_the_slab": "Mg, by 0.23 Å", "adatom's_Hirshfeld_moment_muB": 4.29, "cell's_moment_muB": 4.5, "change_in_the_work_function_eV": -0.07, "adatom's_rough_share_of_the_motion_along_the_path": 0.71, "atoms_around_the_adatom_A": "W 0.00 0.00 0.00; Mg 1.68 -0.07 -2.19; Mg -1.71 -0.07 -2.18; Mg -0.02 2.52 -1.39; Mg -0.02 -2.65 -2.43; Mg 3.16 2.51 -1.38; Mg -3.21 2.52 -1.38"}, "site at the step's foot": {"energy_over_the_terrace_site_eV": -1.115, "nearest_neighbours_A": "1 Mg at 2.75, 2 Mg at 2.80, 1 Mg at 3.01, 1 Mg at 3.04, 1 Mg at 3.20", "distance_beyond_the_edge's_row_A": 2.35, "height_over_the_edge's_row_A": -0.5, "most_displaced_atom_of_the_slab": "Mg, by 0.29 Å", "adatom's_Hirshfeld_moment_muB": 3.7, "cell's_moment_muB": 4.11, "change_in_the_work_function_eV": 0.03, "atoms_around_the_adatom_A": "W 0.00 0.00 0.00; Mg 0.70 -0.93 -2.49; Mg -0.97 1.93 -1.78; Mg -0.98 -2.62 0.13; Mg 2.07 -2.18 -0.02; Mg 2.14 1.64 -1.40; Mg -2.36 -0.80 -2.01"}, "saddle along the step's foot": {"energy_over_the_terrace_site_eV": -0.962, "nearest_neighbours_A": "1 Mg at 2.75, 1 Mg at 2.78, 1 Mg at 2.80, 1 Mg at 2.90, 1 Mg at 3.06", "distance_beyond_the_edge's_row_A": 1.99, "height_over_the_edge's_row_A": -0.58, "most_displaced_atom_of_the_slab": "Mg, by 0.84 Å", "adatom's_Hirshfeld_moment_muB": 3.52, "cell's_moment_muB": 3.84, "change_in_the_work_function_eV": 0.0, "adatom's_rough_share_of_the_motion_along_the_path": 0.33, "atoms_around_the_adatom_A": "W 0.00 0.00 0.00; Mg -0.32 -2.63 0.75; Mg 1.30 -0.53 -2.40; Mg -0.36 2.23 -1.65; Mg -1.82 -0.48 -2.21; Mg 2.50 -1.77 0.07; Mg 2.67 1.83 -1.07; Mg -3.15 -1.85 0.08; Mg -0.31 -3.19 -2.62"}, "rearranged structure": {"energy_over_the_terrace_site_eV": -2.673, "nearest_neighbours_A": "1 Mg at 2.57, 1 Mg at 2.83, 2 Mg at 2.85, 2 Mg at 2.87, 2 Mg at 2.96", "distance_beyond_the_edge's_row_A": -2.75, "height_over_the_edge's_row_A": -0.39, "most_displaced_atom_of_the_slab": "Mg, by 2.12 Å, with its neighbours 1 W at 2.57 Å", "adatom's_Hirshfeld_moment_muB": 0.49, "cell's_moment_muB": 0.67, "change_in_the_work_function_eV": -0.29, "atoms_around_the_adatom_A": "W 0.00 0.00 0.00; Mg 0.00 -0.63 2.49; Mg 0.00 -1.25 -2.54; Mg -1.58 1.38 -1.92; Mg 1.58 1.38 -1.92; Mg -1.51 2.25 0.95; Mg 1.51 2.25 0.95; Mg 1.47 -2.56 -0.12; Mg -1.47 -2.56 -0.12; Mg 3.05 -0.13 0.45; Mg -3.05 -0.13 0.45"}}, "clean_surface": {"work_function_eV": {"r²SCAN+rVV10": 3.8, "PBEsol": 3.73, "RPBE": 3.61}}, "free_atom": {"moment_muB": {"r²SCAN+rVV10": 6.0, "PBEsol": 6.0, "RPBE": 6.0}, "note": "Each is that method's lowest state, while the real atom has 4 unpaired electrons (by ASE's table)."}, "notes_on_the_results": {"doubts": ["The search in r²SCAN+rVV10 ended with a site or path that DFT hadn't converged and that might change a barrier.", "The search met a structure in which the atom has gone beneath the surface, or displaced or reacted with its atoms, and which is 1.56 eV lower in r²SCAN+rVV10 and 1.67 eV lower in RPBE. So any barriers are those of a metastable adatom, and the barrier to that structure, which wasn't calculated, may be lower.", "The methods give the adatom unlike spins at its lowest site, with 3.7 μB in r²SCAN+rVV10, 2.7 μB in PBEsol and 3.2 μB in RPBE."]}, "run_times": ["r²SCAN+rVV10 relaxation of a bulk metal in the DFT code (2 atoms): 15 s on 8 vCPUs (AMD EPYC).", "r²SCAN+rVV10 relaxation of a clean slab (108 atoms): 522 s on 16 vCPUs (AMD EPYC).", "search for sites and paths on the learned potential PET-MAD-S v1.6.0 (109 atoms): 805 s on 8 vCPUs (AMD EPYC).", "r²SCAN+rVV10 single points that steer the search in the DFT code, 16 runs (109 atoms): 13 to 31 s each on one H100.", "search for sites and paths on the learned potential PET-OMat-S v1.0.0, corrected to the DFT points so far, 9 runs (109 atoms): 193 to 610 s each on 8 vCPUs (AMD EPYC, Intel Xeon).", "r²SCAN+rVV10 points that settle a minimum, and its search for lower states, in the DFT code, 3 runs (109 atoms): 39 to 49 s each on one H100.", "r²SCAN+rVV10 points that settle a saddle, and its search for lower states, in the DFT code, 7 runs (109 atoms): 48 to 124 s each on one H100.", "r²SCAN+rVV10 single point of a clean slab, with the search for lower states, in the DFT code (108 atoms): 567 s on 16 vCPUs (Intel Xeon).", "r²SCAN+rVV10 states of a free atom in the DFT code (1 atoms): 31 s on 8 vCPUs (AMD EPYC).", "r²SCAN+rVV10 single points for the adatom's vibrations in the DFT code, 3 runs (109 atoms): 49 to 57 s each on one H100.", "PBEsol relaxation of a bulk metal in the DFT code (2 atoms): 7 s on 8 vCPUs (AMD EPYC).", "PBEsol relaxation of a clean slab, 2 runs (108 atoms): 67 to 362 s each on 16 vCPUs (AMD EPYC 9755, Intel Xeon Platinum 8488C).", "PBEsol single point of a clean slab, with the search for lower states, in the DFT code (108 atoms): 469 s on 16 vCPUs (AMD EPYC 9755).", "PBEsol states of a free atom in the DFT code (1 atoms): 13 s on 8 vCPUs (AMD EPYC).", "PBEsol points that settle a minimum, and its search for lower states, in the DFT code, 2 runs (109 atoms): 34 to 47 s each on one H100.", "PBEsol points that settle a saddle, and its search for lower states, in the DFT code, 6 runs (109 atoms): 38 to 72 s each on one H100.", "RPBE relaxation of a bulk metal in the DFT code (2 atoms): 7 s on 8 vCPUs (AMD EPYC).", "RPBE relaxation of a clean slab, 2 runs (108 atoms): 47 to 486 s each on 16 vCPUs (AMD EPYC 9755, Intel Xeon Platinum 8488C).", "RPBE single point of a clean slab, with the search for lower states, in the DFT code (108 atoms): 495 s on 16 vCPUs (AMD EPYC 9755).", "RPBE states of a free atom in the DFT code (1 atoms): 13 s on 8 vCPUs (AMD EPYC).", "RPBE points that settle a minimum, and its search for lower states, in the DFT code, 4 runs (109 atoms): 26 to 60 s each on one H100.", "RPBE points that settle a saddle, and its search for lower states, in the DFT code, 8 runs (109 atoms): 32 to 111 s each on one H100.", "RPBE single points that steer the search in the DFT code, 4 runs (109 atoms): 15 to 18 s each on one H100."]}